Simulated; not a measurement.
{"formula": "CaSc2MoO6", "space_group": "P1", "property": "lattice thermal conductivity", "of": {"temperature_K": 300}, "method": {"name": "the phonons' Boltzmann equation with three-phonon, four-phonon and isotope scattering but none by spins, and wave-like tunnelling between branches, on forces from r²SCAN+U", "program": "The DFT code, phono3py 4.13 and FourPhonon 1.3, with our own scripts for the force constants", "known_error": "Our test against measurement left out runs that failed such a check."}, "notes": ["The crystal is taken as perfectly ordered, and any mixing of its elements on one kind of site, as in a solid solution, would usually lower the conductivity, and greatly if their masses differ widely.", "The forces are those of the antiferromagnetic state that was calculated, at 0 K. Heat that the spins carry is left out, and so is their scattering of phonons. That scattering would lower the lattice's part, above all where the spins are disordered. In our test at 300 K, MnF₂, MnO and MnTe, and NiO and Fe₂O₃ with a U, came out at 0.7 to 1.4 times their measured conductivities, but Cr₂O₃ at 3.4 times.", "An element's sites are numbered in the order in which the structure lists them.", "Wavevectors q are in the reciprocal axes of the conventional cell.", "The remaining notes are on the crystal's structure and ground state.", "The gap in r²SCAN+U may be too narrow, but a U on Mo or W can also open a gap in a crystal that is really a metal.", "r²SCAN+U can choose the wrong magnetic order, or give one to a crystal that really has none."], "caution": "Some of these results are doubtful; see the notes after them.", "structure": {"cell": {"a": 5.402, "b": 5.411, "c": 5.706, "alpha": 90.46, "beta": 117.46, "gamma": 119.41}, "sites": [["Ca", "1a", 0, 0, 0], ["Sc", "1a", 0.5546, 0.2761, 0.827], ["Sc", "1a", 0.5669, 0.7886, 0.3512], ["Mo", "1a", 0.9635, 0.4772, 0.444], ["O", "1a", 0.0735, 0.4322, 0.1578], ["O", "1a", 0.0816, 0.2066, 0.6329], ["O", "1a", 0.4554, 0.8895, 0.6401], ["O", "1a", 0.5085, 0.0829, 0.1515], ["O", "1a", 0.7372, 0.6491, 0.1602], ["O", "1a", 0.7655, 0.5666, 0.6336]], "relaxed_in": "r²SCAN+U (U = 2.7 eV on Mo)", "starting_structure": "a calculated one from the Alexandria database"}, "values": {"conductivity_W_per_m_K": null}, "ground_state": {"method": "r²SCAN+U", "program": "dft", "energy_above_hull_meV_per_atom": 74, "magnetic_order": "antiferromagnetic"}, "notes_on_the_results": {"notes": ["Those differ slightly, which adds to the error of any difference between the runs, and can by itself fail a check.", "The conductivity isn't settled, since the fitted force constants miss the cubic forces by 27.2%, where the limit is 25%. That is a failure of the fit, which in a magnet or a metal can come of the electrons changing their state as the atoms move.", "The solution itself came to 9.03 W/(m K), as a mean over directions. That and the figures below may be far off, and count as no values. The force constants were fitted to the forces in 142 randomly displaced supercells, with Born charges found by perturbation theory with PBEsol+U, on the crystal as relaxed in that, with a U of 4.38 eV on Mo.", "By direction, the solution came to 9.87 W/(m K) along a, 9.34 along b and 9.00 along c, and its principal values are 7.86, 9.34 and 9.90. The lowest lies 26° from the normal to a and b.", "The heat capacity is 2.62 MJ/(m³ K). In displacements as large as classical thermal motion's, the cubic forces are 16% of the harmonic ones. The strongest bonds set that figure, which says little of a loosely held atom. Over all the modes, most of which carry little heat, the phonons' widths are on average 1.8% of their frequencies. Four-phonon collisions make 3% of the scattering of those that carry the heat.", "Half of the heat is carried by phonons below 71 cm⁻¹, and nine tenths below 182, in a spectrum that reaches 704. Half is carried by free paths of over 62 nm, in modes that hold 0.58% of the heat capacity. Half is carried by phonons that are faster than 3.9 km/s, and half by those that live longer than 13 ps. These medians follow whichever modes still carry the heat, so more scattering can raise them.", "By frequency, 23% of the heat is carried below 50 cm⁻¹, and from there, in steps of 25 cm⁻¹, the shares are 29, 18, 12, 4, 3, 3, 2 and 2%, with 5% above 250. By branch, counted from the lowest at each wavevector, the first 6 carry 27, 31, 27, 2, 2 and 2%, and the other 24 together 8%.", "These are the 8 modes with the largest shares of the heat on this mesh of 1,089 wavevectors, each with its number of equivalent wavevectors, its frequency, speed and lifetime, and their joint share: branch 3 at q = (1/11, −1/11, 0), ×2, 57 cm⁻¹, 8.2 km/s, 44 ps, 3.6%; branch 3 at q = (0, 0, 1/9), ×2, 54 cm⁻¹, 6.8 km/s, 44 ps, 2.7%; branch 3 at q = (0, 1/11, 0), ×2, 53 cm⁻¹, 7.5 km/s, 37 ps, 2.6%; branch 3 at q = (1/11, 0, −1/9), ×2, 58 cm⁻¹, 7.7 km/s, 31 ps, 2.5%; branch 2 at q = (1/11, 0, 0), ×2, 31 cm⁻¹, 4.1 km/s, 91 ps, 1.9%; branch 1 at q = (−1/11, 1/11, 1/9), ×2, 31 cm⁻¹, 4.4 km/s, 69 ps, 1.6%; branch 2 at q = (−1/11, 1/11, 1/9), ×2, 37 cm⁻¹, 4.2 km/s, 68 ps, 1.4%; branch 1 at q = (1/11, 0, 0), ×2, 28 cm⁻¹, 3.9 km/s, 78 ps, 1.4%. The modes nearest Γ also stand for the longer waves that the mesh misses, so their shares, and those of the lowest frequencies, depend on the mesh.", "It would be 3% higher without four-phonon scattering, 1% higher with one isotope of each element, and the same by relaxation times, which treat every collision as resisting the flow. Tunnelling between modes gives 4% of it, or 0.35 W/(m K), which is left out of the shares of the heat above. Our own correction for the longest sound waves, which phono3py's mesh samples poorly, gives 15% of the conductivity. In grains of 100 nm, whose walls scatter every phonon, it is 5.37 W/(m K), or 59% as much. That includes 0.36 W/(m K) of tunnelling, which was calculated again with the walls' scattering added to the modes' widths. Of the heat in those grains, tunnelling aside, half is carried below 96 cm⁻¹ and nine tenths below 233, and the lowest three branches carry 76%. With tunnelling, the conductivity within such a grain is 5.71 W/(m K) along a, 5.60 along b and 5.31 along c. Tunnelling isn't calculated again for the mean values without four-phonon scattering and with one isotope of each element, but is held at 0.35 W/(m K).", "By the fitted force constants, the lowest optical mode at Γ is 173 cm⁻¹, with 46% of its kinetic energy on Ca, 24% on Sc (20% on Sc2) and 20% on Mo; and the lowest mode of the waves that double the cell, at q = (1/2, 1/2, 0), is 88 cm⁻¹, with 33% of its kinetic energy on O (11% on O4), 31% on Mo, 22% on Sc (13% on Sc1) and 14% on Ca. A mode can be low because its atoms are heavy, so these shares needn't show which atom is held most loosely.", "A separate calculation of its harmonic spectrum, by frozen waves, found no imaginary mode at its own wavevectors."]}, "run_times": {"this_property": ["Drawing of randomly displaced supercells: 2 s on 4 vCPUs (AMD EPYC).", "r²SCAN+U single point, 145 runs (spin-polarised): from 31 s (60 atoms, 6 k-points) to 8.6 min (100 atoms, 18 k-points) on 16 vCPUs, summing to 4.4 h.", "r²SCAN+U single point (60 atoms, 12 k-points, spin-polarised): 36 min on 16 vCPUs (Intel Xeon).", "PBEsol+U single point, 4 runs (20 atoms, spin-polarised): from 29 s (24 k-points, light settings) to 58 s (36 k-points) on 4 vCPUs (Intel Xeon), summing to 2.7 min.", "PBEsol+U single point (20 atoms, 168 k-points, spin-polarised): 56 s on 16 vCPUs (Intel Xeon).", "PBEsol+U search for the lowest filling of the orbitals, 2 runs (20 atoms, 12 k-points, spin-polarised, light settings): 21 to 98 s each on 4 vCPUs (Intel Xeon).", "PBEsol+U relaxation (20 atoms, 36 k-points, spin-polarised, 9 steps): 44 s on 16 vCPUs (Intel Xeon).", "PBEsol+U single point with band energies, 2 runs (20 atoms, 168 k-points, spin-polarised): 29 s (bands at 15 k-points) and 99 s (bands at 145 k-points) on 16 vCPUs (Intel Xeon).", "PBEsol+U DFPT permittivity and Born charges with their ground state (20 atoms, 64 k-points, further k-points of its own for the field's response, spin-polarised): 79 s on 16 vCPUs (Intel Xeon).", "phono3py and FourPhonon, phonon Boltzmann transport with three-phonon scattering and randomly sampled four-phonon processes, after a fit of force constants to given forces (10 atoms, 1,089 three-phonon q-points): 19 min on 16 vCPUs (AMD EPYC).", "Together these used 87 vCPU-hours."]}}